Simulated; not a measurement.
{"formula": "Bi4Ir2O11", "space_group": "P-1", "property": "band gap and magnetic moments under pressure", "method": {"name": "r²SCAN, from cells of slightly less and more volume with the shape and atoms relaxed, at 0 K", "program": "dft", "known_error": "In our tests of r²SCAN on nine mostly stiff crystals without moments, the gap's dE/d ln V was on average 1.0 eV from the measured one and its dE/dP 7 meV per GPa, though a soft crystal's error per GPa can be many times that, and those tests say nothing of a magnet's slopes."}, "notes": ["The remaining notes are on the crystal's structure and ground state.", "The magnetic orders were compared without spin–orbit coupling, which is strong on Ir, and can change which is lowest.", "r²SCAN can choose the wrong magnetic order, or give one to a crystal that really has none."], "caution": "Some of these results are doubtful; see the notes after them.", "structure": {"cell": {"a": 6.568, "b": 7.546, "c": 9.722, "alpha": 79.07, "beta": 88.2, "gamma": 89.99}, "sites": [["Bi", "2i", 0.0145, 0.0482, 0.3258], ["Bi", "2i", 0.1065, 0.5465, 0.3328], ["Bi", "2i", 0.2476, 0.3691, 0.0233], ["Bi", "2i", 0.2502, 0.8706, 0.0231], ["Ir", "2i", 0.4339, 0.2021, 0.69], ["Ir", "2i", 0.4365, 0.6993, 0.6923], ["O", "2i", 0.0398, 0.1009, 0.102], ["O", "2i", 0.0806, 0.6009, 0.1091], ["O", "2i", 0.1387, 0.2386, 0.6663], ["O", "2i", 0.1416, 0.6697, 0.6749], ["O", "2i", 0.267, 0.2801, 0.2622], ["O", "2i", 0.269, 0.8413, 0.2668], ["O", "2i", 0.3393, 0.9492, 0.6969], ["O", "2i", 0.3931, 0.1551, 0.889], ["O", "2i", 0.4045, 0.6505, 0.8951], ["O", "2i", 0.4738, 0.5533, 0.2913], ["O", "2i", 0.5003, 0.7521, 0.5014]], "relaxed_in": "r²SCAN", "starting_structure": "a guess, made by putting other elements into another crystal's structure, and relaxing or resizing it with learned potentials"}, "values": {"gap_slope_with_pressure_meV_per_GPa": 4.8, "gap_slope_with_log_volume_eV": -0.48, "least_direct_gap_slope_with_log_volume_eV": -0.2, "log_moment_slope_with_log_volume": 1.93, "hydrostatic_bulk_modulus_GPa": 99.6}, "ground_state": {"method": "r²SCAN", "program": "dft", "energy_above_hull_meV_per_atom": 17, "band_gap_eV": 0.05, "band_gap_with_spin_orbit_eV": 0.0, "magnetic_order": "antiferromagnetic", "kind_of_order_is_decided_in_this_method": false}, "notes_on_the_results": {"notes": ["Those differ slightly, which adds to the error of any difference between the runs, and can by itself fail a check.", "With 1% less and more volume (steps of 0.01 in ln V), and the shape and atoms relaxed, in the same magnetic order, the pressure changes by +1.00 and −0.99 GPa, which is a bulk modulus of 99.6 GPa. Each 1% of volume changes a by 0.39%, b by 0.24% and c by 0.41%, and the angles too.", "The r²SCAN gap changes by +6 meV when squeezed and by −3 meV when stretched, so dE/d ln V is −0.48 eV and dE/dP is 4.8 meV per GPa. The two sides differ, so that slope is rough.", "The least direct gap changes by +4 meV when squeezed and by 0 meV when stretched, so its dE/d ln V is −0.20 eV and its dE/dP is 2.0 meV per GPa. The two sides differ, so that slope is rough.", "The integral of the spin density's size, which is 0.11 μB per atom, changes by −1.63% when squeezed and by +2.23% when stretched, so d ln m/d ln V is 1.93.", "A slope of under 1 eV in the volume is within the method's error, so even its sign is unsure.", "Spin–orbit coupling closes the gap in r²SCAN, so these values, which leave it out, may be far off.", "The remaining notes are on the crystal's structure and ground state.", "The magnetic order is undecided, since the lowest states are too close to rank with confidence.", "Without a U, the gap in r²SCAN of a compound with moments on an open d shell can be several times too narrow.", "Spin–orbit coupling takes the ground state's largest spin moment from 0.41 to 0.27 μB."]}, "run_times": {"this_property": ["r²SCAN relaxation in a fixed cell, 8 runs (68 atoms, 112 k-points, spin-polarised): from 93 min (5 steps) to 6.3 h (17 steps) on 16 vCPUs (AMD EPYC), summing to 34 h.", "r²SCAN relaxation in a fixed cell, 3 runs (68 atoms, 112 k-points, spin-polarised): from 13 min (5 steps) to 18 min (6 steps) on 16 vCPUs (AMD EPYC), summing to 48 min.", "r²SCAN single point with band energies, 3 runs (68 atoms, 112 k-points, bands at 174 k-points, spin-polarised): 7.8 to 8.2 min each on 16 vCPUs (AMD EPYC), summing to 24 min.", "Together these used 557 vCPU-hours."]}}